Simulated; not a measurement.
{"title": "A matched pair for the selective deposition of Mo: MoO₂Cl₂, with no inhibitor, on NH-covered TaN and on HfO₂", "precursor": "MoO₂Cl₂ [dichlorodioxomolybdenum]", "co-reactant": "H₂ [hydrogen]", "series": ["Selective deposition: MoO₂Cl₂ [dichlorodioxomolybdenum], with no inhibitor, on two surfaces. The first is each member in turn, and the second is amorphous HfO₂ with 6.7 OH per nm²"], "method": "Plane-wave PAW DFT, on periodic slabs. Learned potentials quenched any glass and proposed the poses and paths, and r²SCAN+rVV10 refined the lowest, so it gives the structures, bond lengths and charges. The other functionals' energies are single points on those structures, with hybrids only where the slab has a gap. A lower pose or path may exist, and only a few sorts of first reaction were searched.", "known_errors": "Such calculations failed our test of whether they predict a measured selectivity. A kinetic rule, which we fixed beforehand, turned their energies into a call of growth on one surface, on the other, or with no selectivity. It was right for 22 of 50 published cases (44%), where always saying “no selectivity” is right for 25. Of the 25 selective cases it got 6 and had 3 backwards, and it called 9 of the other 25 selective. Where all the functionals agreed it was right for 19 of 38. On 24 further cases it got 11, as does that same guess. This tests the slabs, the energies and that rule together, and says nothing of any one energy's accuracy. The simpler comparisons of rates that are given here weren't tested themselves, and neither they nor the methods' agreement should be read as a forecast of whether or where a film grows. Each surface is one small, ideal patch, which is taken to stay as it is. A rate is that of the most reactive site that was found, however scarce, so a face with few such sites can seem as reactive as one with many. Steps, grain boundaries, dirt, later reactions, the precursor's decomposition in the gas and the growth of nuclei are left out, so a ratio of first steps' rates isn't a film's selectivity. This method's transition states missed our check against measurements: r²SCAN+rVV10 put 18 of 19, mostly of small molecules on silicon and metals, lower against the gas than experiments do, and was off by 0.38 eV on average (76% of their mean size, or 3.7 decades in a rate at 250 °C), and rev-vdW-DF2 by 0.30 eV (59%). A second check judged r²SCAN+rVV10's mean errors by pass marks that we fixed beforehand. Its measurements are mostly of small molecules, and its desorptions mostly of weakly bound ones, near 200 K. The 55 free-energy barriers to desorption from metals were 22% off, mostly too high, which passes, but is no better than guessing one value for all (rev-vdW-DF2 was 30% off, mostly too low, and misses). Without Au and Ag r²SCAN+rVV10's error is 32%, which would miss. The 31 on bare oxides and graphite were 18% off, which passes (rev-vdW-DF2 was 29% off, and misses). The 20 prefactors of desorption were 1.5 decades off, mostly too high, which only just passes, but is no better than guessing one value for all. The 16 free-energy barriers to a first reaction on metals were 26% off, mostly too low, which misses (rev-vdW-DF2 was 26% off, mostly too low, and misses). The 14 free-energy barriers to a layer's decomposition on metals were 51% off, mostly too high, which misses, and is no better than guessing one value for all (rev-vdW-DF2 was 50% off, and misses). The worst was four times too high, in a perfect layer that left its fragments no free site, and 3 more layers gave no value. The 10 chances that a precursor reacts at a collision were 4.2 decades off, too high in 8, which misses, and is no better than guessing one value for all (rev-vdW-DF2 was 4.0 decades off, too high in 8, and misses). About half of those references are our estimates from the dose that saturates a face, whereas the calculation is for its best site. The 12 chances that H₂ or CH₄ reacts at a collision with a metal were 1.6 decades off, too high in 12, which passes (rev-vdW-DF2 was 1.0 decades off, too high in 10, and passes). The 43 full layers' densities were 27% off, which misses. On metals the outcome was right for 42 of 43 molecules that react on heating, and 18 of 27 that leave whole, which misses. Another 5 of its slowest cases hadn't ended. No rate was checked for a precursor of Mo, Ru or Hf, on a native oxide, or for any precursor on a layer.", "definitions": "Energies are electronic ones, in eV, with no zero-point term. A binding energy, a top and a reaction energy count from the surface and the molecule apart, and are negative where they lie lower. A reaction's top is its highest saddle, or what stands in for one, and its products may lie higher still. Its barrier is that top above the whole molecule's bound state, as it's given. No barrier was searched between that state and the gas or a path's start, so the desorption barrier is taken as the binding's size. A reaction's values are those of the site where its path was followed, and its product may lie lower at another. A table of the fastest reaction's rates takes each method's own fastest at each temperature. A star marks what is bound to the surface, and ·H a molecule or ligand that has taken up a hydrogen.", "rates": {"about": "Rates are by transition-state theory, from each named method's energies on r²SCAN+rVV10's structures, with a value for each temperature. The spread is the range of the methods' logarithms. rev-vdW-DF2 and optB88-vdW are close kin, so their agreement shows little. Gases are ideal, with their translation, rigid rotation, symmetry number and spin. Calculated vibrations are r²SCAN+rVV10's harmonic ones, of the whole molecule and of the surface's light atoms that it engages. A small imaginary one counts as real, and any under 50 cm⁻¹ is raised to that. Estimated vibrations come from a rule of ours, which turns a gas's rigid motions into soft vibrations and is fitted to calculated ones, so their prefactors are only typical ones. On 919 calculated states, most of them outside that fit, it misses the free energy's thermal part by 12% on average (about 13-fold in a rate at 280 °C), and by far more with bulky ligands, so it's shifted to match a like calculated state where there is one. Where H₂ meets a precursor's fragment, the estimate for a top or an added product is instead the median of the like calculated ones, which misses those by 7% on average. Every site is taken to cover 0.2 nm², to match the calculated one, to ignore its neighbours and to trap each molecule that strikes it while it's empty. Desorption follows from that by detailed balance. “At once” marks a constant over kT/h, about 10¹³ s⁻¹, where this theory fails and no spread is given. A reaction's rate is how fast an unreacted site is converted for good, if that were its only reaction. A product can fall back until its by-product leaves, or until a further step uses it up, which is assumed to take a second. Only the time that a site spends unreacted is counted, so a rate can exceed that step's. The rate includes the wait for a molecule, so it can't exceed the collisions, and methods that all reach that limit may still differ on the barrier. Tunnelling, other conformers and a weakly bound molecule's free gliding are left out, so the spread isn't the whole error. These are single steps on an ideal face, and not rates of growth.", "celsius": [250, 400, 550], "pressures_Pa": {"precursor": 10, "co-reactant": 100}}, "surfaces": {"NH-covered TaN": {"is": "θ-TaN(0001), with a full layer of NH in the places of the next N", "note": "θ-TaN has the structure of WC, and isn't the usual hexagonal phase, ε. Barrier films are mostly cubic or amorphous. The full, ordered layer is an idealised ending.", "work_function_eV": {"r²SCAN+rVV10": 2.92}}, "HfO₂": {"is": "amorphous HfO₂ with 6.7 OH per nm²", "note": "This is one patch of 1.2 nm² of one glass, whose sites differ from each other and from other patches'.", "slab's_band_edges_from_the_vacuum_eV": {"r²SCAN+rVV10": {"highest_filled": -5.69, "lowest_empty": -1.4}, "HSE06-D3(BJ)": {"highest_filled": -6.39, "lowest_empty": -1.07}}}}, "precursor_on_the_clean_surfaces": {"NH-covered TaN": {"cell": "0.89 nm², 108 atoms before the gas, 3×3 k-points and 540 eV", "doubts": ["Some of these results are doubtful; see the notes after them."], "whole_molecule": {"held_by": "its charge, as an ion, with 2 hydrogen bonds between its O and the face's H", "shortest_distances_Å": {"its O to the face's H": 2.19}, "bader_charge_of_the_bound_molecule_e": -0.51, "binding_energy_eV": {"r²SCAN+rVV10": -0.98, "rev-vdW-DF2": -0.67, "optB88-vdW": -0.82, "spread": "0.31 eV (32%)"}, "vibrations": "calculated", "desorption": {"log10_prefactor_per_second_at_400_C": 15.7, "log10_rate_constant_per_second": {"r²SCAN+rVV10": [7.5, 9.4, 10.5], "rev-vdW-DF2": [10.5, 11.7, 12.4], "optB88-vdW": [9.1, 10.6, 11.5], "spread": [3.0, 2.3, 1.9]}}}, "fastest_reaction_by_r²SCAN+rVV10_at_400_C": {"equation": "N–H* + MoO₂Cl₂ → N–MoO₂Cl* + HCl", "sort": "exchange of its Cl with the face's N–H", "lengths_at_its_top_Å": {"N–H, parting": 1.04, "H–Cl, forming": 2.24, "Mo–N, forming": 2.69}, "barrier_eV": {"r²SCAN+rVV10": 1.07, "rev-vdW-DF2": 0.95, "optB88-vdW": 0.98, "spread": "0.12 eV (11%)"}, "reaction_energy_with_the_by_product_in_the_gas_eV": {"r²SCAN+rVV10": -1.02, "rev-vdW-DF2": -0.83, "optB88-vdW": -0.91, "spread": "0.19 eV (19%)"}, "vibrations": "calculated and estimated", "log10_prefactor_per_second_at_400_C": 11.6}, "other_reactions": [{"equation": "N–H* + MoO₂Cl₂ → N–MoOCl₂(OH)*", "doubts": ["Some of these results are doubtful; see the notes after them."], "r²SCAN+rVV10": {"reaction_energy_eV": -1.59}, "notes_on_the_results": {"doubts": ["At 400 °C its product mostly falls back.", "Its reaction energy is that of a lower form of the product, to which no way was calculated."]}}], "notes_on_the_results": {"doubts": ["The bound molecule is an ion, with a Bader charge of -0.5 e and no bond to the face. Its periodic images repel it, so a lone one would bind more strongly."]}}, "HfO₂": {"cell": "1.19 nm², 105 atoms before the gas, 1×1 k-points and 540 eV", "doubts": ["Some of these results are doubtful; see the notes after them."], "whole_molecule": {"held_by": "2 bonds between its Mo and the face's O, 1 bond between its O and the face's Hf, 1 hydrogen bond between its Cl and the face's H and 1 hydrogen bond between its O and the face's H", "shortest_distances_Å": {"its Mo to the face's O": 2.07, "its O to the face's Hf": 2.21, "its Cl to the face's H": 2.14}, "its_most_stretched_bond": "Mo–Cl, by 9%", "bader_charge_of_the_bound_molecule_e": -0.22, "binding_energy_eV": {"r²SCAN+rVV10": -1.92, "rev-vdW-DF2": -1.5, "optB88-vdW": -1.7, "HSE06-D3(BJ)": -1.88, "ωB97M-V": -1.86, "spread": "0.42 eV (22%)"}, "vibrations": "calculated", "desorption": {"log10_prefactor_per_second_at_400_C": 18.1, "log10_rate_constant_per_second": {"r²SCAN+rVV10": [0.8, 4.7, 7.1], "rev-vdW-DF2": [4.8, 7.8, 9.7], "optB88-vdW": [3.0, 6.4, 8.5], "HSE06-D3(BJ)": [1.3, 5.0, 7.4], "ωB97M-V": [1.4, 5.1, 7.5], "spread": [4.0, 3.1, 2.6]}}}, "fastest_reaction_by_r²SCAN+rVV10_at_400_C": {"equation": "O–H* + MoO₂Cl₂ → O–MoO₂Cl* + HCl", "doubts": ["Some of these results are doubtful; see the notes after them."], "sort": "exchange of its Cl with the face's O–H", "lengths_at_its_top_Å": {"O–H, parting": 1.37, "H–Cl, forming": 1.44, "Mo–O, forming": 1.89}, "barrier_eV": {"r²SCAN+rVV10": 0.59, "rev-vdW-DF2": 0.48, "optB88-vdW": 0.54, "HSE06-D3(BJ)": 0.46, "ωB97M-V": 0.71, "spread": "0.25 eV (42%)"}, "reaction_energy_with_the_by_product_in_the_gas_eV": {"r²SCAN+rVV10": -1.02, "rev-vdW-DF2": -0.77, "optB88-vdW": -0.89, "HSE06-D3(BJ)": -1.1, "ωB97M-V": -1.01, "spread": "0.33 eV (32%)"}, "the_same_with_the_product_settled_to_a_lower_form_which_the_rates_do_not_use_eV": {"r²SCAN+rVV10": -1.22, "rev-vdW-DF2": -0.93, "optB88-vdW": -1.05, "HSE06-D3(BJ)": -1.31, "ωB97M-V": -1.21, "spread": "0.38 eV (31%)"}, "vibrations": "calculated", "log10_prefactor_per_second_at_400_C": 12.4, "notes_on_the_results": {"doubts": ["An approximate top stands in for its transition state, so its rate is rough.", "Its top is a saddle that a separate search of ours found, and wasn't converged again here."]}}, "other_reactions": [{"equation": "MoO₂Cl₂ → MoO₂Cl* + Cl*", "doubts": ["Some of these results are doubtful; see the notes after them."], "r²SCAN+rVV10": {"reaction_energy_eV": -1.87}, "notes_on_the_results": {"doubts": ["At 400 °C its product mostly falls back.", "One of its bonds parts where no saddle was located, so its saddle is that of another stage.", "Its saddle is very loose, or another motion's."]}}, {"equation": "O–H* + MoO₂Cl₂ → O–MoOCl₂(OH)*", "doubts": ["Some of these results are doubtful; see the notes after them."], "r²SCAN+rVV10": {"reaction_energy_eV": -1.96}, "notes_on_the_results": {"doubts": ["At 400 °C its product mostly falls back.", "Its reaction energy is that of a lower form of the product, to which no way was calculated."]}}], "notes_on_the_results": {"doubts": ["D3's coefficients for Mo switch near these structures, by a step of about 0.09 eV for each such atom, so HSE06-D3(BJ)'s values are less sure."]}}}, "co_reactant_on_the_clean_surface": {"NH-covered TaN": {"cell": "0.89 nm², 108 atoms before the gas, 3×3 k-points and 510 eV", "whole_molecule": {"held_by": "no bond or hydrogen bond, going by distances", "shortest_distances_Å": {"its H to the face's H": 2.27}, "bader_charge_of_the_bound_molecule_e": 0.0, "binding_energy_eV": {"r²SCAN+rVV10": -0.06, "rev-vdW-DF2": -0.05, "optB88-vdW": -0.07, "spread": "0.02 eV"}, "vibrations": "calculated", "desorption": {"log10_prefactor_per_second_at_400_C": 12.5, "log10_rate_constant_per_second": {"r²SCAN+rVV10": ["at once", 12.9, 12.9], "rev-vdW-DF2": ["at once", 13.0, 12.9], "optB88-vdW": [12.9, 12.8, 12.8], "spread": [null, 0.2, 0.1]}}}, "reactions": "None was found, of the sorts that are searched."}}, "co_reactant_on_what_the_precursor_leaves_at_250_C": {"HfO₂": {"the_fragment": "It's the product of O–H* + MoO₂Cl₂ → O–MoO₂Cl* + HCl. The fragment is taken as given. By r²SCAN+rVV10 at 250 °C and 10 Pa it forms at 10^4.2 s⁻¹ for each site. That first reaction has doubts of its own. An atom that is called the face's may be the fragment's.", "cell": "1.19 nm², 108 atoms before the gas, 1×1 k-points and 540 eV", "doubts": ["Some of these results are doubtful; see the notes after them."], "whole_molecule": {"held_by": "no bond or hydrogen bond, going by distances", "shortest_distances_Å": {"its H to the face's Hf": 3.26}, "bader_charge_of_the_bound_molecule_e": 0.0, "binding_energy_eV": {"r²SCAN+rVV10": -0.11, "rev-vdW-DF2": -0.09, "optB88-vdW": -0.12, "HSE06-D3(BJ)": -0.13, "ωB97M-V": -0.13, "spread": "0.04 eV (36%)"}, "vibrations": "calculated", "desorption": {"log10_prefactor_per_second_at_400_C": 12.9, "log10_rate_constant_per_second": {"r²SCAN+rVV10": [12.9, 12.9, 12.9], "rev-vdW-DF2": ["at once", 13.1, 13.0], "optB88-vdW": [12.8, 12.9, 12.8], "HSE06-D3(BJ)": [12.7, 12.8, 12.8], "ωB97M-V": [12.7, 12.8, 12.8], "spread": [null, 0.3, 0.2]}}}, "fastest_reaction_by_r²SCAN+rVV10_at_400_C": {"equation": "MoO₂Cl* + H₂ → MoHO₂* + HCl", "sort": "transfer of its hydrogen to the fragment's Cl", "lengths_at_its_top_Å": {"H–H, parting": 0.98, "H–Cl, forming": 1.57, "Mo–H, forming": 1.86}, "barrier_eV": {"r²SCAN+rVV10": 1.25, "rev-vdW-DF2": 1.19, "optB88-vdW": 1.25, "HSE06-D3(BJ)": 1.26, "ωB97M-V": 1.45, "spread": "0.26 eV (21%)"}, "top_eV": {"r²SCAN+rVV10": 1.14, "rev-vdW-DF2": 1.1, "optB88-vdW": 1.13, "HSE06-D3(BJ)": 1.13, "ωB97M-V": 1.32, "spread": "0.22 eV (19%)"}, "reaction_energy_with_the_by_product_in_the_gas_eV": {"r²SCAN+rVV10": 1.45, "rev-vdW-DF2": 1.33, "optB88-vdW": 1.4, "HSE06-D3(BJ)": 1.32, "ωB97M-V": 1.21, "spread": "0.24 eV (17%)"}, "desorption_barrier_of_the_by_product_eV": {"r²SCAN+rVV10": 0.41, "rev-vdW-DF2": 0.37, "optB88-vdW": 0.4, "HSE06-D3(BJ)": 0.39, "ωB97M-V": 0.15, "spread": "0.26 eV (63%)"}, "vibrations": "calculated", "log10_prefactor_per_second_at_400_C": 10.5}, "log10_rate_of_the_fastest_reaction_per_site_per_second": {"r²SCAN+rVV10": [-7.9, -5.2, -3.6], "rev-vdW-DF2": [-7.3, -4.9, -3.4], "optB88-vdW": [-7.6, -5.1, -3.5], "HSE06-D3(BJ)": [-7.6, -5.1, -3.5], "ωB97M-V": [-9.5, -6.6, -4.7], "spread": [2.2, 1.7, 1.3]}, "other_reactions": [{"equation": "MoO₂Cl* + H₂ → MoHOCl(OH)*", "r²SCAN+rVV10": {"top_eV": 1.35, "reaction_energy_eV": 0.51}, "notes_on_the_results": {"doubts": ["At 400 °C its product mostly falls back."]}}], "notes_on_the_results": {"doubts": ["D3's coefficients for Mo switch near these structures, by a step of about 0.09 eV for each such atom, so HSE06-D3(BJ)'s values are less sure."]}}}, "comparison": {"about": "These are calculated steps on ideal slabs, and no forecast of whether or where a film grows, even where the methods agree. A rule that we built on such steps called 22 of 50 published cases of selective deposition rightly (44%), where always saying “no selectivity” gets 25. What follows comes from the same states as the rates above. The precursor's uptake is how often an empty site gains it for at least a second. Where the bound molecule stays that long, every collision is assumed to count, less any that a calculated saddle before that state turns back. Otherwise it's the collisions times the chance of its likeliest reaction that leaves its central atom there. It has a range where a product can fall back or carry that atom off, or where the whole molecule, if it ignored its neighbours, would fill most sites but leaves within a second, as the further step that uses that state up takes a second or no time. Where r²SCAN+rVV10 has a by-product leave within that second, its calculated exit is the further step, and gives no range.", "log10_of_the_precursor's_uptake_on_NH-covered TaN_over_that_on_HfO₂": {"r²SCAN+rVV10": [-4.3, "-5.6 to -4.2", "-5.3 to -4.1"], "rev-vdW-DF2": [-7.8, -7.0, -6.4], "optB88-vdW": [-6.7, -6.2, -5.8], "spread": [3.5, 2.8, 2.3]}, "at_400_C": "By r²SCAN+rVV10, on NH-covered TaN the precursor is taken up by reacting (N–H* + MoO₂Cl₂ → N–MoO₂Cl* + HCl), at about 10^-1 s⁻¹, or at about 10^0 s⁻¹ if the product of another path (N–H* + MoO₂Cl₂ → N–MoOCl₂(OH)*), which can fall back, is used up at once. On HfO₂ the precursor is taken up by reacting (O–H* + MoO₂Cl₂ → O–MoO₂Cl* + HCl), at very roughly 10^4 s⁻¹. On HfO₂ the top is approximate, so the rate is rough. Its calculated uptake is at least tenfold faster on HfO₂ by all 3 methods."}}